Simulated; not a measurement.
{"formula": "Mn2Se3S", "space_group": "P-3m1", "property": "band gap", "method": {"name": "HSE06, without phonons or spin–orbit coupling", "program": "dft", "known_error": "In our tests HSE06 and r²SCAN disagreed on which magnets are half-metals, as on Co₂MnSi and Co₂FeSi, and we have no test of one spin's gap against measurement."}, "notes": ["HSE06 exaggerates a metal's splitting of the spins, and can make a half-metal of one that really has no such gap, or no moments.", "The calculation keeps the crystal's symmetry, so it could miss a gap that needs orbitals or charges to order, or atoms to pair.", "The remaining notes are on the crystal's structure and ground state.", "Without a U, r²SCAN+rVV10 can turn an insulating sulfide or selenide with moments into a metal, as r²SCAN did GaV₄S₈ in our tests, though most such metals had no gap in HSE06 either.", "r²SCAN+rVV10 can give a metal moments that are too large, or that the real one lacks, and can choose the wrong order.", "r²SCAN's large moments on Mn made several metals' volumes over 5% too large in our tests."], "values": {"band_gap_eV": 0.0, "gap_of_one_spin_eV": 1.58}, "structure": {"cell": {"a": 7.032, "c": 5.668}, "sites": [["Mn", "1a", 0, 0, 0], ["Mn", "3e", 0.5, 0, 0], ["Se", "6i", 0.1656, 0.8344, 0.2509], ["S", "2d", "1/3", "2/3", 0.7878]], "relaxed_in": "r²SCAN+rVV10", "starting_structure": "a calculated one from the Alexandria database"}, "ground_state": {"method": "r²SCAN+rVV10", "program": "dft", "energy_above_hull_meV_per_atom": 5, "band_gap_eV": 0.0, "magnetic_order": "ferromagnetic"}, "notes_on_the_results": {"notes": ["It is a half-metal in HSE06: the minority spin has a gap of 1.58 eV, with the Fermi level about 0.1 eV above the gap's lower edge.", "In r²SCAN+rVV10 it isn't a half-metal."]}, "run_times": {"this_property": ["HSE06 single point with band energies, 2 runs (12 atoms, 80 k-points, bands at 7 k-points, spin-polarised): 88 s to 1.9 min each on 16 vCPUs (AMD EPYC).", "PBEsol+U single point, 6 runs (12 atoms, 12 k-points, spin-polarised): 6 to 11 s each on 4 vCPUs (AMD EPYC), summing to 52 s.", "PBEsol+U search for the lowest filling of the orbitals (12 atoms, 12 k-points, spin-polarised, light settings): 1.7 min on 4 vCPUs (AMD EPYC).", "Together these used 65 vCPU-minutes."]}}